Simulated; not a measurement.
{"material": "amorphous Hf₆₀Al₂₀Zr₂₀ oxide", "nominal_atomic_percent": {"Al": 6.9, "Hf": 20.69, "O": 65.52, "Zr": 6.9}, "how_its_cells_were_made": "The learned potential PET-MAD-S 1.6 cooled 6 melts of about 101 atoms (starting temperature 4000 to 4300 K) at 89 to 280 K/ps, with its pressure corrected to DFT's, to 45% of their starting temperature, and then to 300 K in a few ps. VASP, in r²SCAN+rVV10 without spin, then relaxed each glass's atoms and volume at 0 K. Springs kept the hot anions from pairing. So fast a quench leaves more disorder than a real glass has, and the composition may really crystallise or unmix.", "cell": "Number 1 of 6. One cell's values scatter about the glass's.", "atoms_in_the_cell": {"Al": 6, "Hf": 21, "O": 65, "Zr": 7}, "structure": {"method": "A learned potential's quench, last relaxed in r²SCAN+rVV10 by our DFT code.", "cubic_cell_side_angstrom": 10.531, "positions_angstrom": {"Al": [[7.91, 9.67, 9.31], [5.77, 8.13, 7.95], [10.08, 4.83, 8.14], [0.7, 7.26, 6.12], [0.06, 9.32, 2.78], [3.38, 8.75, 6.15]], "Hf": [[2.58, 6.72, 1.21], [7.83, 5.87, 9.68], [7.77, 2.35, 10.46], [9.42, 9.76, 5.51], [4.45, 0.58, 0.11], [5.06, 4.38, 0.56], [5.6, 7.81, 0.61], [1.61, 10.34, 8.1], [7.77, 9.6, 2.26], [4.8, 9.06, 3.51], [5.77, 2.99, 8.15], [10.4, 8.11, 10.5], [2.28, 2.94, 8.91], [4.71, 5.77, 5.34], [1.87, 0.42, 4.45], [2.63, 3.49, 2.6], [6.38, 0.12, 5.97], [4.26, 2.7, 5.5], [7.84, 6.85, 5.86], [10.48, 4.21, 0.65], [0.31, 0.86, 0.42]], "O": [[10.29, 3.52, 6.93], [6.36, 8.18, 2.46], [4.1, 3.62, 9.35], [9.18, 10.53, 3.53], [6.7, 9.65, 7.97], [1.57, 7.14, 9.98], [5.76, 1.68, 4.82], [0.99, 6.22, 4.72], [5.03, 1.48, 7.09], [1.05, 4.49, 9.32], [9.59, 2.35, 1.17], [6.49, 5.89, 1.08], [9.6, 6.23, 0.16], [6.58, 4.27, 9.59], [2.5, 2.93, 6.89], [6.42, 6.22, 4.36], [3.16, 4.4, 4.6], [7.18, 9.17, 0.32], [8.85, 0.71, 9.59], [7.69, 2.48, 8.12], [4.77, 0.15, 2.04], [9.13, 3.95, 9.65], [0.89, 0.56, 2.45], [3.73, 7.43, 4.93], [1.55, 2.76, 0.78], [0.94, 7.88, 1.95], [2.61, 10.48, 6.31], [4.0, 6.3, 10.18], [9.06, 8.37, 9.12], [9.17, 8.03, 2.96], [6.42, 7.22, 9.3], [3.12, 1.94, 3.92], [4.89, 9.45, 5.58], [0.63, 1.62, 8.86], [5.96, 1.59, 9.86], [4.59, 9.27, 10.13], [3.67, 5.08, 1.89], [2.96, 9.63, 3.67], [0.72, 5.88, 7.26], [6.72, 3.4, 1.46], [6.53, 10.35, 3.74], [9.18, 4.77, 2.17], [4.25, 2.61, 1.46], [8.26, 0.83, 6.13], [8.53, 5.76, 7.77], [9.62, 7.8, 6.16], [7.42, 1.0, 1.54], [3.15, 5.56, 6.86], [7.97, 2.84, 3.75], [0.62, 9.19, 4.52], [5.46, 3.85, 3.72], [8.8, 5.62, 4.51], [1.08, 9.73, 9.95], [2.96, 1.0, 9.32], [0.78, 3.44, 3.82], [1.79, 8.24, 7.1], [6.0, 6.84, 6.74], [7.56, 8.86, 5.51], [4.02, 8.21, 7.8], [9.75, 9.74, 1.14], [0.07, 1.28, 5.2], [5.33, 4.1, 6.53], [1.22, 5.26, 1.91], [3.96, 7.87, 1.93], [10.33, 10.31, 7.31]], "Zr": [[10.2, 6.28, 3.13], [2.8, 6.68, 8.41], [1.43, 4.41, 5.76], [9.72, 2.06, 3.5], [5.96, 1.81, 2.79], [9.45, 1.73, 7.5], [7.26, 4.74, 3.16]]}}, "density": {"method": "The volume that VASP's r²SCAN+rVV10 gave after the learned potential's quench.", "known_error": "It was 4% from the measured density (root mean square) in 45 oxide glasses and dense films.", "g_per_cm3": 7.95}, "thermal_conductivity": {"method": "Calculated by the harmonic theory of Allen and Feldman, in r²SCAN+rVV10 without spin, by our plane-wave PAW DFT code. That relaxed the cell's atoms again at its volume, to 0.003 eV/Å, and found its force constants by perturbation theory, at 500 eV and Γ. They were interpolated to 4×4×4 wavevectors, with the long-ranged forces of the Born charges. A mode's diffusivity sums its couplings to the others by the heat flux, and we gave that sum's delta function a Gaussian's standard deviation of 1.2 meV, which is four spacings of the lower half of the modes. The modes have Bose–Einstein statistics, and the structure is frozen at every temperature. Anharmonicity, the long free paths of sound waves, any electrons' heat and a film's interfaces are left out.", "known_error": "It usually reads low, and it failed its check on films. For about 55 bulk oxide glasses at room temperature, it gave a median 0.8 of the measured value, and 0.65 to 1.1 for eight in ten. About a quarter of those were measured as diffusivities, which we multiplied by our own heat capacities. For 19 oxide and nitride films the median was 0.8 too, but that range was 0.5 to 1.6, and it predicted the changes between one laboratory's films no better than assuming none. In–Zn and In–Ga–Zn oxides read 0.45 to 0.75, and no oxide of Hf or Zr could be checked. Other temperatures are nearly unchecked, and the cold values can be much lower still, as Si₃N₄'s was at 100 K.", "at_300_k_w_per_m_k": 0.894, "along_x_y_and_z_at_300_k_w_per_m_k": [0.925, 0.922, 0.836], "by_temperature_w_per_m_k": {"100 K": 0.419, "150 K": 0.593, "200 K": 0.726, "250 K": 0.824, "300 K": 0.894, "400 K": 0.982, "500 K": 1.03, "600 K": 1.06}}, "dielectric_response": {"method": "Perturbation theory in r²SCAN+rVV10 by our DFT code, on a shifted 2×2×2 mesh, with the ions' part from the harmonic modes at Γ. One soft mode can dominate that part in a cell.", "known_error": "These weren't themselves checked against measurements. In 356 oxide cells both constants were a median 2% above those of a method in VASP, whose static constant erred by about 25% against measured oxides. That one was 1.6 to 1.8 times too high for five of nine films with much La or Zr, and only 0.4 to 0.6 of the four highest measured constants, those of Nb₂O₅, SrTa₂O₆, LaLuO₃ and a bismuth borate.", "electronic_dielectric_constant": 4.33, "static_dielectric_constant": 21.5, "mean_born_charges_e": {"Al": 3.04, "Hf": 4.98, "O": -2.43, "Zr": 5.01}}, "notes_on_the_results": {"remarks": ["1 of the 6 melts showed Bragg peaks at first, and ended amorphous only when cooled again, faster."]}, "run_times": ["r²SCAN+rVV10 relaxation, perturbation theory with a field and Allen–Feldman sums in our DFT code (99 atoms): 616 s on 16 vCPUs (AMD EPYC)."]}